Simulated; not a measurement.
{"series": "Core levels of the products of the adsorption of the halogens on Ru(0001), with a full layer of H in fcc hollows", "what_changes": "the halogen", "about": "These values are gathered from the members' own records, and the series may have further members that aren't given here. A pair of members is compared in the methods that have both. The methods disagree on it if two put it in opposite orders, each by more than any stated margin, and it's otherwise too close to tell if one is within that margin. Signs are counted likewise. A percentage is null where the mean size is within the margin. Agreement between methods doesn't show that they're right.", "quantities": [{"quantity": "shift of the named atom's line from the free molecule's, in eV", "methods_and_checks": ["Plane-wave PAW DFT in VASP 6.6.1, as the difference of total energies with and without a core hole, corrected on a surface for the hole's periodic images. Each functional takes the same structure, which r²SCAN+rVV10 in our DFT code relaxed, mostly from a learned potential's proposal. Each element's binding energies are tied to one measured line, so the functionals' agreement on their size shows little, and it's their changes between members that test them. The runs have a frozen core, and on our test molecules r²SCAN's 2p shifts of Al, Si, P and S were on average 6 to 7% larger than all-electron PySCF's, by up to 0.6 eV, and some metals' were off by as large a share or more. A small shift whose initial- and final-state parts nearly cancel can be off by a larger one. A member with unlike atoms of an element gives the sort that its note names. Unless the quantity names an element, that atom can be of another element from one member to the next, as the one that binds comes first. Outside metals each face has its own zero, its vacuum level, so a change of binding energy between faces includes that of their potentials, and spectra wouldn't show it as it stands. Members can differ in their site and coverage, and their own records have the known errors."], "members": [{"member": "F2", "note": "1s of F, bonded to 3 Ru of the surface; counted from free F2's F bonded to F; its sort is unchecked against measurements", "r²SCAN": -8.55, "RPBE": -8.68, "PBEsol": -8.5}, {"member": "Cl2", "note": "2p3/2 of Cl, bonded to 3 Ru of the surface; counted from free Cl2's Cl bonded to Cl", "r²SCAN": -4.33, "RPBE": -4.33, "PBEsol": -4.11}, {"member": "Br2", "note": "3d5/2 of Br, bonded to 3 Ru of the surface; counted from free Br2's Br bonded to Br", "r²SCAN": -3.49, "RPBE": -3.45, "PBEsol": -3.29}], "agreement": {"margin": 0.1, "all methods": {"on_each_member's_sign": {"agree": 3, "disagree": 0}, "on_each_pair's_order": {"agree": 3, "disagree": 0}}, "RPBE against r²SCAN": {"on_each_member's_sign": {"agree": 3, "disagree": 0}, "on_each_pair's_order": {"agree": 3, "disagree": 0}, "mean_difference": -0.03, "mean_absolute_difference_as_percent_of_the_mean_size": 1.0, "mean_absolute_difference_in_changes_between_members_as_percent_of_their_mean_size": 3.4}, "PBEsol against r²SCAN": {"on_each_member's_sign": {"agree": 3, "disagree": 0}, "on_each_pair's_order": {"agree": 3, "disagree": 0}, "mean_difference": 0.157, "mean_absolute_difference_as_percent_of_the_mean_size": 2.9, "mean_absolute_difference_in_changes_between_members_as_percent_of_their_mean_size": 3.4}}}, {"quantity": "shift from the substrate's own line, of a surface atom that the species has changed, in eV", "methods_and_checks": ["Plane-wave PAW DFT in VASP 6.6.1, as the difference of total energies with and without a core hole, corrected on a surface for the hole's periodic images. Each functional takes the same structure, which r²SCAN+rVV10 in our DFT code relaxed, mostly from a learned potential's proposal. Each element's binding energies are tied to one measured line, so the functionals' agreement on their size shows little, and it's their changes between members that test them. The runs have a frozen core, and on our test molecules r²SCAN's 2p shifts of Al, Si, P and S were on average 6 to 7% larger than all-electron PySCF's, by up to 0.6 eV, and some metals' were off by as large a share or more. A small shift whose initial- and final-state parts nearly cancel can be off by a larger one. A member with unlike atoms of an element gives the sort that its note names. Unless the quantity names an element, that atom can be of another element from one member to the next, as the one that binds comes first. Outside metals each face has its own zero, its vacuum level, so a change of binding energy between faces includes that of their potentials, and spectra wouldn't show it as it stands. Members can differ in their site and coverage, and their own records have the known errors."], "members": [{"member": "F2", "note": "3d5/2 of surface Ru bonded to 2 H and 9 Ru, and to F of the species; its sort is unchecked against measurements", "r²SCAN": -0.12, "RPBE": -0.12, "PBEsol": -0.12}, {"member": "Cl2", "note": "3d5/2 of surface Ru bonded to 2 H and 9 Ru, and to Cl of the species", "r²SCAN": -0.12, "RPBE": -0.11, "PBEsol": -0.12}, {"member": "Br2", "note": "3d5/2 of surface Ru bonded to 2 H and 9 Ru, and to Br of the species", "r²SCAN": -0.14, "RPBE": -0.13, "PBEsol": -0.14}], "agreement": {"margin": 0.1, "all methods": {"on_each_member's_sign": {"agree": 3, "disagree": 0}, "on_each_pair's_order": {"agree": 0, "disagree": 0, "too_close_to_tell": 3}}, "RPBE against r²SCAN": {"on_each_member's_sign": {"agree": 3, "disagree": 0}, "on_each_pair's_order": {"agree": 0, "disagree": 0, "too_close_to_tell": 3}, "mean_difference": 0.00667, "mean_absolute_difference_as_percent_of_the_mean_size": 5.3, "mean_absolute_difference_in_changes_between_members_as_percent_of_their_mean_size": null}, "PBEsol against r²SCAN": {"on_each_member's_sign": {"agree": 3, "disagree": 0}, "on_each_pair's_order": {"agree": 0, "disagree": 0, "too_close_to_tell": 3}, "mean_difference": 0.0, "mean_absolute_difference_as_percent_of_the_mean_size": 0.0, "mean_absolute_difference_in_changes_between_members_as_percent_of_their_mean_size": null}}}]}